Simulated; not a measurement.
{"formula": "C12H18O4", "space_group": "Cc", "property": "spin–orbit splittings at the band edges", "method": {"name": "r²SCAN with spin–orbit coupling", "program": "dft", "known_error": "In our tests on 11 semiconductors with no atom heavier than tellurium, r²SCAN's split-off energies were typically 5% under the measured ones (in Carrier and Wei, arXiv:cond-mat/0403409), while its gaps are usually too narrow, and its spin splittings have had only one test against measurement (Sakano et al., arXiv:1205.3005)."}, "notes": ["The bands, and so the gap, were made self-consistent with spin–orbit coupling, with no atom moved.", "Coordinates of k are in the reciprocal axes of the conventional cell.", "The remaining notes are on the crystal's structure and ground state.", "In a crystal of molecules, the gap in r²SCAN+rVV10 was typically 35 to 45% narrower than by G₀W₀ in our tests."], "structure": {"cell": {"a": 7.799, "b": 20.604, "c": 7.653, "beta": 115.8}, "sites": [["C", "4a", 0, 0.0372, 0], ["C", "4a", 0.0296, 0.3682, 0.8604], ["C", "4a", 0.0596, 0.1076, 0.0193], ["C", "4a", 0.1936, 0.3641, 0.8033], ["C", "4a", 0.193, 0.1834, 0.2536], ["C", "4a", 0.2466, 0.2021, 0.4621], ["C", "4a", 0.2931, 0.1514, 0.6176], ["C", "4a", 0.3493, 0.1605, 0.1968], ["C", "4a", 0.3544, 0.0898, 0.6384], ["C", "4a", 0.4127, 0.0476, 0.5218], ["C", "4a", 0.4356, 0.3523, 0.342], ["C", "4a", 0.4948, 0.0643, 0.4069], ["H", "4a", 0.0057, 0.0154, 0.8729], ["H", "4a", 0.0367, 0.4742, 0.8367], ["H", "4a", 0.0683, 0.3373, 0.9889], ["H", "4a", 0.0948, 0.0107, 0.1292], ["H", "4a", 0.1305, 0.2278, 0.1704], ["H", "4a", 0.1348, 0.263, 0.5818], ["H", "4a", 0.1537, 0.3873, 0.6615], ["H", "4a", 0.2701, 0.1702, 0.7385], ["H", "4a", 0.3201, 0.3892, 0.9083], ["H", "4a", 0.2891, 0.351, 0.3252], ["H", "4a", 0.3737, 0.2892, 0.8561], ["H", "4a", 0.3689, 0.2353, 0.5057], ["H", "4a", 0.3896, 0.2013, 0.1306], ["H", "4a", 0.3626, 0.0668, 0.77], ["H", "4a", 0.3541, 0.466, 0.4839], ["H", "4a", 0.3953, -0.004, 0.5402], ["H", "4a", 0.4376, 0.3741, 0.2131], ["H", "4a", 0.4904, 0.3029, 0.354], ["O", "4a", 0.0566, 0.1327, 0.1907], ["O", "4a", 0.0893, 0.2399, 0.4553], ["O", "4a", 0.2344, 0.2972, 0.7934], ["O", "4a", 0.2553, 0.1123, 0.0512]], "relaxed_in": "r²SCAN+rVV10", "starting_structure": "a measured one from the Crystallography Open Database"}, "values": {"r²SCAN_gap_without_the_coupling_eV": 3.84, "r²SCAN_gap_with_the_coupling_eV": 3.84, "valence_top_at": "zone-boundary point k = (0, 1, 0)", "conduction_bottom_at": "zone-boundary point k = (0, 1, 0)", "valence_spin_splitting_meV": 0, "valence_spin_splitting_coefficient_α_eV_Å": "under 0.05", "conduction_spin_splitting_meV": 0, "conduction_spin_splitting_coefficient_α_eV_Å": "under 0.05"}, "ground_state": {"method": "r²SCAN+rVV10", "program": "dft", "energy_above_hull_meV_per_atom": 204, "magnetic_order": "none"}, "notes_on_the_results": {"notes": ["Without the coupling, neither edge is a threefold level that lies clear of the other bands, so no split-off energy is given.", "Spins at the valence edge: the band's two branches lie within 1 meV of each other. Near the zone-boundary point k = (0, 1, 0) they have no splitting that is linear in k, or one with a coefficient under 0.05 eV Å.", "Spins at the conduction edge: the band's two branches lie within 1 meV of each other. Near the zone-boundary point k = (0, 1, 0) they have no splitting that is linear in k, or one with a coefficient under 0.05 eV Å.", "The remaining notes are on the crystal's structure and ground state.", "Its volume ends 7% smaller than in the measured structure from which it began. The calculation leaves out thermal and zero-point expansion."]}, "run_times": {"this_property": ["r²SCAN single point, 2 runs (68 atoms): 16 s (3×3×3 k-mesh) and 27 s (75 k-points) on 16 vCPUs (Intel Xeon).", "r²SCAN single point with band energies, 2 runs (68 atoms, 3×3×3 k-mesh): 8 s (bands at 5 k-points) and 17 s (bands at 58 k-points) on 16 vCPUs (AMD EPYC).", "r²SCAN+SOC single point with band energies (68 atoms, 3×3×3 k-mesh, with a search for the band edges over many further k-points): 2.6 min on 16 vCPUs (Intel Xeon).", "Together these used 61 vCPU-minutes."]}}